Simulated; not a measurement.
{"material": "amorphous SiO₂/largely crystalline HfO₂ with an oxide layer of In, at 10.9×10¹⁴ cations/cm²", "family": "thinner and thicker dipole layers between amorphous silica and largely crystalline hafnia", "design": {"dopant": "In", "codopant": null, "share": 50, "cations": 12}, "added_cations_1e14_per_cm2": {"In": 10.88}, "method": "Learned potentials made this structure. NEP89 quenched the two films, and PET-MAD relaxed them, and then, with every mass set to 25 u, melted the middle of the stack at 5000 K, held it at 3200 K for 4.5 ps, cooled it to 1400 K in 9 ps and then to 100 K, and relaxed it. r²SCAN at 500 eV (PAW, Γ point, dipole correction) then relaxed it for up to 12 steps, towards 0.12 eV/Å. Atoms tagged 0 stayed where the potentials put them, and those tagged 2 moved as one body. The undoped stacks' and crystalline oxides' values were calculated beforehand in the DFT code, with the same PAW files. A threshold shift is the vacuum step of a blank, which is the same stack with a layer of HfO₂, less this stack's. The blank's layer has as many cations as this one. What HSE06 adds to the blank is taken from a blank with eight. No cell was tested for whether bonds still join the silica to the hafnia.", "check_against_measurements": "At this dose the method failed its check. With La, Al and Y, mean shifts from the blank were 0.37 V off, where predicting no shift gives 0.29, though the three came out in the measured order. From the stack with no layer, which wasn't the check's zero, they were 0.20 V off. The measured values were interpolated or scaled from other doses, and the other elements and quantities are unchecked at this one. No measured shift was compared for In.", "limits": "There is no silicon channel, gate metal or fixed charge, and the layer was put at the interface by hand. The potentials have no explicit long-range electrostatics. PET-MAD's energies favour large dipoles more than r²SCAN's do, so it probably exaggerates differences between layers. The slab's free faces can set its gap. The melt's height is fixed by an assumed volume for each oxide, which the added thickness mostly repeats.", "note": "This is one small glass. Its step scatters from glass to glass by 0.6 to 1.2 V, depending on the layer, so only the mean of many is a prediction. A state's shares are as the DFT code divides it among the atoms, and another division would give other shares.", "zero_of_the_shifts": "The blank only adds HfO₂ to HfO₂, which should shift nothing, yet its vacuum step lies 0.41 ± 0.05 V from that of the stack with no layer, for an unknown cause. So the zero of these shifts is unsure by about that much, and those from the blank were mostly more negative than the measured ones. This layer's mean shift is negative from the blank and positive from the stack with no layer, so the calculation doesn't show which way it moves a threshold.", "threshold_shift_of_all_cells_V": {"mean": -0.212, "standard_error": 0.07, "cells": 126, "mean_from_the_stack_with_no_layer": 0.197}, "r2SCAN": {"vacuum_step_hafnia_less_silica_eV": -1.739, "slab_gap_eV": 2.548, "highest_filled_state_shares": {"O": 0.96, "Si": 0.02, "Hf": 0.01, "In": 0.02}, "lowest_empty_state_shares": {"O": 0.55, "Si": 0.03, "Hf": 0.02, "In": 0.4}, "threshold_shift_V": 0.593, "largest_force_left_eV_per_angstrom": 0.225, "dopants": {"In": {"effective_coordination_number": 4.58, "oxygen_bond_angstrom": 2.129, "share_of_its_oxygens_on_Si": 0.45, "share_of_its_oxygens_on_Hf": 0.42}}, "Si_O_Si_bridges": 41, "oxygens_on_one_Si": 14, "O_O_bonds": 0}, "structure_from_the_learned_potentials": {"cell_angstrom": [10.5, 10.5, 30.0], "elements": "O Si Si O O Si Si O O Si O O Si O O O O O Si O O O O O O O O O Si O O Si O O O Si Si O O O Si O O O Si O O Si O O Si Si Si O Si O O O O Si O O Si Si Si O Si Si O O O O O O Hf O Hf Hf O O O O Hf Hf O Hf O O O O O O Hf Hf O O Hf Hf O O Hf O O Hf Hf O O O O Hf Hf O O Hf O O Hf O O O O O Hf O O Hf O Hf O Hf O O O O Hf O O O Hf O O O O Hf In In In O In In In In O O In O O O In In O In O O O In O O O O O O O O", "tags": "011101000001011010001111010101010000000011110111101000111001010111011001112211222121221112221211221122122221111211211122121212111222221211221121111111111111111111111111111111", "positions_angstrom": [[0.079, 10.281, 7.562], [5.688, 2.006, 11.221], [7.197, 5.763, 10.815], [0.808, 3.432, 9.7], [1.404, 2.57, 7.359], [7.251, 3.347, 8.946], [5.028, 10.358, 6.927], [2.867, 2.865, 5.248], [10.083, 4.404, 7.582], [9.795, 4.608, 5.971], [2.537, 8.238, 8.331], [6.572, 2.216, 9.888], [1.362, 2.436, 5.737], [9.017, 9.368, 11.64], [4.636, 0.821, 10.882], [9.0, 10.304, 5.403], [7.625, 7.283, 10.444], [5.268, 10.115, 8.506], [1.043, 3.939, 8.158], [8.203, 4.44, 5.62], [8.617, 9.22, 9.102], [3.082, 4.011, 14.625], [1.028, 10.357, 12.4], [0.703, 8.894, 10.166], [4.459, 1.349, 6.623], [9.64, 5.787, 15.743], [0.972, 0.906, 5.347], [4.01, 8.87, 10.806], [0.024, 10.211, 5.925], [0.872, 5.073, 13.321], [4.045, 9.175, 6.394], [2.224, 4.134, 13.242], [6.815, 3.069, 7.403], [0.403, 8.743, 5.404], [2.076, 5.134, 7.764], [9.358, 0.05, 8.615], [3.682, 5.298, 7.985], [0.218, 3.483, 5.21], [10.279, 6.094, 5.521], [7.656, 1.917, 5.284], [1.161, 1.179, 13.487], [10.067, 8.776, 15.548], [8.801, 3.163, 9.243], [9.779, 2.792, 11.699], [0.621, 7.326, 6.144], [5.71, 5.777, 11.538], [4.836, 3.34, 11.401], [5.06, 9.925, 10.141], [6.552, 9.631, 10.732], [2.228, 7.192, 5.933], [8.675, 9.119, 16.279], [4.264, 2.882, 6.094], [7.805, 0.562, 6.148], [8.265, 0.832, 7.694], [0.141, 9.113, 11.697], [3.986, 5.243, 9.592], [6.92, 4.862, 9.462], [6.435, 10.212, 6.144], [4.238, 3.925, 7.352], [4.397, 4.867, 11.123], [4.31, 6.599, 7.232], [1.021, 6.36, 9.959], [3.308, 7.849, 6.942], [9.971, 2.559, 10.139], [1.123, 7.708, 9.069], [9.967, 0.964, 9.804], [7.058, 3.302, 5.832], [7.935, 8.854, 10.514], [3.112, 4.978, 12.114], [5.545, 3.432, 5.215], [0.199, 7.421, 7.728], [6.582, 1.633, 12.551], [9.775, 9.062, 19.226], [4.49, 5.479, 19.185], [4.249, 3.824, 23.264], [0.367, 3.827, 24.739], [5.806, 9.118, 20.66], [0.365, 4.834, 17.128], [5.664, 5.579, 22.781], [3.134, 5.574, 22.976], [2.809, 0.323, 24.787], [8.879, 0.069, 17.212], [6.912, 2.073, 24.365], [0.651, 5.554, 20.549], [8.386, 5.574, 22.976], [6.913, 9.073, 24.365], [0.806, 2.943, 16.505], [2.025, 2.134, 19.156], [7.738, 2.133, 15.051], [8.058, 7.322, 24.788], [5.618, 3.827, 24.736], [5.662, 2.077, 22.779], [3.213, 3.806, 19.446], [1.664, 9.072, 24.366], [1.776, 3.867, 20.968], [2.938, 0.185, 17.281], [1.663, 5.573, 24.367], [4.25, 7.324, 23.266], [1.751, 5.121, 18.764], [7.228, 9.141, 19.178], [1.663, 2.073, 24.364], [0.367, 0.327, 24.738], [4.527, 0.408, 21.113], [9.5, 3.824, 23.264], [9.499, 7.326, 23.265], [0.367, 7.328, 24.741], [0.412, 2.078, 22.781], [9.761, 7.24, 21.098], [9.783, 0.321, 21.118], [8.401, 7.426, 19.364], [5.874, 5.62, 20.655], [3.136, 9.073, 22.976], [3.63, 3.682, 17.315], [8.479, 3.834, 19.356], [8.059, 0.323, 24.787], [9.814, 5.619, 18.962], [8.538, 0.266, 19.36], [4.502, 3.795, 21.132], [2.808, 7.321, 24.789], [3.135, 2.076, 22.975], [4.545, 7.336, 21.117], [8.385, 9.075, 22.976], [3.333, 0.478, 19.242], [2.809, 3.823, 24.79], [9.689, 2.051, 19.206], [9.499, 0.325, 23.263], [1.727, 7.398, 20.236], [5.913, 2.123, 20.673], [7.071, 0.47, 20.794], [4.248, 0.325, 23.264], [5.617, 0.328, 24.737], [0.414, 5.578, 22.782], [8.385, 2.075, 22.975], [5.616, 7.327, 24.74], [0.555, 8.992, 20.729], [0.414, 9.077, 22.78], [7.026, 7.326, 20.853], [4.351, 9.192, 19.22], [6.914, 5.573, 24.366], [5.664, 9.077, 22.782], [8.841, 3.833, 17.284], [9.768, 3.872, 21.024], [8.059, 3.823, 24.789], [0.636, 2.069, 20.631], [6.256, 0.547, 14.701], [10.451, 5.78, 11.594], [5.762, 2.988, 17.216], [1.794, 2.572, 12.843], [8.504, 2.291, 13.14], [3.416, 9.109, 12.738], [7.762, 5.734, 16.611], [3.464, 7.294, 19.061], [7.44, 9.476, 15.31], [1.774, 0.056, 20.477], [0.565, 7.145, 14.697], [2.474, 8.131, 14.292], [8.436, 5.229, 11.712], [7.3, 5.623, 18.931], [3.372, 9.236, 15.855], [9.475, 1.911, 16.259], [3.815, 7.45, 16.979], [3.726, 5.474, 16.165], [7.035, 3.864, 20.832], [0.292, 7.721, 12.547], [4.971, 1.642, 15.915], [2.828, 2.141, 16.033], [10.191, 1.437, 14.152], [4.688, 9.738, 14.234], [2.218, 0.698, 14.611], [7.121, 2.283, 18.772], [4.59, 2.114, 19.11], [1.651, 5.945, 16.104], [8.255, 7.763, 17.234], [5.909, 4.913, 16.312]]}, "structure_after_r2SCAN": {"cell_angstrom": [10.5, 10.5, 30.0], "elements": "O Si Si O O Si Si O O Si O O Si O O O O O Si O O O O O O O O O Si O O Si O O O Si Si O O O Si O O O Si O O Si O O Si Si Si O Si O O O O Si O O Si Si Si O Si Si O O O O O O Hf O Hf Hf O O O O Hf Hf O Hf O O O O O O Hf Hf O O Hf Hf O O Hf O O Hf Hf O O O O Hf Hf O O Hf O O Hf O O O O O Hf O O Hf O Hf O Hf O O O O Hf O O O Hf O O O O Hf In In In O In In In In O O In O O O In In O In O O O In O O O O O O O O", "tags": "011101000001011010001111010101010000000011110111101000111001010111011001112211222121221112221211221122122221111211211122121212111222221211221121111111111111111111111111111111", "positions_angstrom": [[0.079, 10.281, 7.562], [5.728, 2.057, 11.172], [7.217, 5.71, 10.892], [0.844, 3.426, 9.678], [1.404, 2.57, 7.359], [7.275, 3.333, 8.928], [5.028, 10.358, 6.927], [2.867, 2.865, 5.248], [10.083, 4.404, 7.582], [9.795, 4.608, 5.971], [2.537, 8.238, 8.331], [6.548, 2.193, 9.801], [1.362, 2.436, 5.737], [8.98, 9.394, 11.587], [4.742, 0.793, 10.954], [9.0, 10.304, 5.403], [7.86, 7.16, 10.522], [5.268, 10.115, 8.506], [1.043, 3.939, 8.158], [8.203, 4.44, 5.62], [8.577, 9.218, 9.076], [3.246, 4.0, 14.259], [0.977, 10.431, 12.196], [0.647, 8.92, 10.062], [4.459, 1.349, 6.623], [9.899, 6.043, 15.332], [0.972, 0.906, 5.347], [3.853, 8.978, 10.684], [0.024, 10.211, 5.925], [0.871, 4.981, 13.158], [4.045, 9.175, 6.394], [2.255, 4.138, 12.977], [6.815, 3.069, 7.403], [0.403, 8.743, 5.404], [2.076, 5.134, 7.764], [9.358, 0.05, 8.615], [3.682, 5.298, 7.985], [0.218, 3.483, 5.21], [10.279, 6.094, 5.521], [7.656, 1.917, 5.284], [1.157, 1.306, 13.207], [10.367, 9.106, 15.211], [8.822, 3.135, 9.2], [9.851, 2.895, 11.618], [0.621, 7.326, 6.144], [5.723, 5.822, 11.548], [4.852, 3.382, 11.344], [5.042, 9.893, 10.112], [6.481, 9.395, 10.701], [2.228, 7.192, 5.933], [8.911, 9.351, 15.823], [4.264, 2.882, 6.094], [7.805, 0.562, 6.148], [8.265, 0.832, 7.694], [0.096, 9.15, 11.582], [4.087, 5.298, 9.54], [6.978, 4.826, 9.532], [6.435, 10.212, 6.144], [4.238, 3.925, 7.352], [4.433, 4.917, 11.062], [4.31, 6.599, 7.232], [1.006, 6.359, 9.932], [3.308, 7.849, 6.942], [10.007, 2.556, 10.09], [1.126, 7.71, 9.045], [9.976, 0.959, 9.801], [7.058, 3.302, 5.832], [7.939, 8.782, 10.492], [3.08, 5.081, 11.909], [5.545, 3.432, 5.215], [0.199, 7.421, 7.728], [6.728, 1.816, 12.442], [10.082, 9.26, 18.672], [4.802, 5.651, 18.652], [4.561, 4.019, 22.707], [0.679, 4.021, 24.182], [6.103, 9.31, 20.117], [0.659, 5.018, 16.652], [5.976, 5.774, 22.224], [3.447, 5.768, 22.419], [3.121, 0.517, 24.23], [9.018, 0.279, 16.76], [7.225, 2.268, 23.808], [0.97, 5.738, 20.02], [8.698, 5.769, 22.42], [7.226, 9.267, 23.808], [1.094, 3.119, 16.092], [2.327, 2.311, 18.617], [7.826, 2.447, 14.928], [8.37, 7.517, 24.232], [5.93, 4.022, 24.18], [5.974, 2.272, 22.222], [3.546, 3.969, 18.897], [1.976, 9.266, 23.809], [2.09, 4.05, 20.434], [3.095, 0.29, 16.832], [1.976, 5.768, 23.81], [4.562, 7.519, 22.709], [2.059, 5.294, 18.247], [7.534, 9.335, 18.681], [1.975, 2.268, 23.808], [0.68, 0.521, 24.181], [4.831, 0.569, 20.578], [9.813, 4.019, 22.708], [9.812, 7.52, 22.708], [0.679, 7.523, 24.184], [0.725, 2.272, 22.224], [10.072, 7.448, 20.556], [10.085, 0.522, 20.568], [8.712, 7.626, 18.847], [6.187, 5.804, 20.106], [3.448, 9.268, 22.42], [3.995, 3.814, 16.825], [8.768, 4.036, 18.834], [8.371, 0.517, 24.23], [10.117, 5.828, 18.452], [8.817, 0.457, 18.865], [4.82, 3.981, 20.583], [3.12, 7.515, 24.232], [3.447, 2.27, 22.419], [4.845, 7.529, 20.559], [8.697, 9.269, 22.42], [3.627, 0.649, 18.754], [3.122, 4.018, 24.233], [9.998, 2.239, 18.621], [9.811, 0.519, 22.706], [2.018, 7.598, 19.682], [6.209, 2.322, 20.121], [7.366, 0.679, 20.276], [4.561, 0.519, 22.707], [5.929, 0.523, 24.18], [0.727, 5.773, 22.225], [8.698, 2.27, 22.418], [5.929, 7.522, 24.183], [0.854, 9.19, 20.179], [0.726, 9.272, 22.224], [7.332, 7.505, 20.32], [4.667, 9.372, 18.652], [7.226, 5.768, 23.809], [5.976, 9.272, 22.225], [9.129, 4.077, 16.784], [10.081, 4.055, 20.464], [8.372, 4.018, 24.232], [0.945, 2.265, 20.075], [6.449, 0.629, 14.274], [10.424, 5.76, 11.534], [6.194, 3.12, 16.508], [1.861, 2.611, 12.477], [8.504, 2.885, 13.044], [3.321, 9.605, 12.556], [7.993, 5.972, 16.117], [3.777, 7.459, 18.562], [7.735, 9.643, 14.769], [2.07, 0.261, 19.99], [0.784, 7.422, 14.453], [2.613, 8.333, 14.001], [8.35, 5.08, 11.908], [7.592, 5.824, 18.382], [3.68, 9.29, 15.53], [9.726, 2.12, 15.97], [4.194, 7.519, 16.51], [4.019, 5.569, 15.676], [7.348, 4.064, 20.303], [0.267, 7.744, 12.396], [5.172, 1.693, 15.494], [3.077, 2.219, 15.628], [10.246, 1.665, 13.929], [4.887, 9.824, 13.894], [2.364, 0.787, 14.163], [7.415, 2.499, 18.232], [4.879, 2.248, 18.604], [1.959, 6.098, 15.643], [8.48, 7.99, 16.737], [6.198, 5.084, 15.68]]}, "run_times": ["melt and quench of 2 cells with the learned potential PET-MAD, 64 runs (174 atoms): 3,226 to 5,689 s each on 4 vCPUs (AMD EPYC, Intel Xeon).", "r²SCAN relaxation, 127 runs (174 atoms): 132 to 1,174 s each on 16 vCPUs (AMD EPYC, Intel Xeon).", "HSE06 single point, 4 runs (174 atoms): 539 to 1,012 s each on 16 vCPUs (AMD EPYC, Intel Xeon)."]}